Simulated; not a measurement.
{"material": "amorphous SiO₂/largely crystalline HfO₂ with an oxide layer of Ga, at 10.9×10¹⁴ cations/cm²", "family": "thinner and thicker dipole layers between amorphous silica and largely crystalline hafnia", "design": {"dopant": "Ga", "codopant": null, "share": 50, "cations": 12}, "added_cations_1e14_per_cm2": {"Ga": 10.88}, "method": "Learned potentials made this structure. NEP89 quenched the two films, and PET-MAD relaxed them, and then, with every mass set to 25 u, melted the middle of the stack at 5000 K, held it at 3200 K for 4.5 ps, cooled it to 1400 K in 9 ps and then to 100 K, and relaxed it. r²SCAN at 500 eV (PAW, Γ point, dipole correction) then relaxed it for up to 12 steps, towards 0.12 eV/Å. Atoms tagged 0 stayed where the potentials put them, and those tagged 2 moved as one body. The undoped stacks' and crystalline oxides' values were calculated beforehand in the DFT code, with the same PAW files. A threshold shift is the vacuum step of a blank, which is the same stack with a layer of HfO₂, less this stack's. The blank's layer has as many cations as this one. What HSE06 adds to the blank is taken from a blank with eight. No cell was tested for whether bonds still join the silica to the hafnia.", "check_against_measurements": "At this dose the method failed its check. With La, Al and Y, mean shifts from the blank were 0.37 V off, where predicting no shift gives 0.29, though the three came out in the measured order. From the stack with no layer, which wasn't the check's zero, they were 0.20 V off. The measured values were interpolated or scaled from other doses, and the other elements and quantities are unchecked at this one. No measured shift was compared for Ga.", "limits": "There is no silicon channel, gate metal or fixed charge, and the layer was put at the interface by hand. The potentials have no explicit long-range electrostatics. PET-MAD's energies favour large dipoles more than r²SCAN's do, so it probably exaggerates differences between layers. The slab's free faces can set its gap. The melt's height is fixed by an assumed volume for each oxide, which the added thickness mostly repeats.", "note": "This is one small glass. Its step scatters from glass to glass by 0.6 to 1.2 V, depending on the layer, so only the mean of many is a prediction. A state's shares are as the DFT code divides it among the atoms, and another division would give other shares.", "zero_of_the_shifts": "The blank only adds HfO₂ to HfO₂, which should shift nothing, yet its vacuum step lies 0.41 ± 0.05 V from that of the stack with no layer, for an unknown cause. So the zero of these shifts is unsure by about that much, and those from the blank were mostly more negative than the measured ones.", "threshold_shift_of_all_cells_V": {"mean": 0.132, "standard_error": 0.076, "cells": 128, "mean_from_the_stack_with_no_layer": 0.542}, "r2SCAN": {"vacuum_step_hafnia_less_silica_eV": -2.003, "slab_gap_eV": 3.395, "highest_filled_state_shares": {"O": 0.94, "Si": 0.0, "Hf": 0.06, "Ga": 0.0}, "lowest_empty_state_shares": {"O": 0.55, "Si": 0.02, "Hf": 0.1, "Ga": 0.33}, "threshold_shift_V": 0.148, "largest_force_left_eV_per_angstrom": 0.096, "dopants": {"Ga": {"effective_coordination_number": 4.24, "oxygen_bond_angstrom": 1.889, "share_of_its_oxygens_on_Si": 0.41, "share_of_its_oxygens_on_Hf": 0.53}}, "Si_O_Si_bridges": 41, "oxygens_on_one_Si": 14, "O_O_bonds": 0}, "structure_from_the_learned_potentials": {"cell_angstrom": [10.5, 10.5, 30.0], "elements": "O O Si O O Si O Si Si O O O Si O O O O O O O O O O Si O O O O O Si Si O Si Si O O O O Si O O O O Si Si O Si Si Si O O Si Si O Si O O O Si O O O Si O Si O O Si O O O Si O O Hf O O O Hf O Hf O O O O O O Hf O O Hf O O O O O Hf O Hf O Hf O Hf O Hf Hf O Hf Hf Hf O Hf O O Hf O O Hf O Hf O Hf O O O O O O O O Hf Hf O Hf O O O O Hf O Hf O O O O O Ga Ga O Ga Ga O Ga O O O O Ga O O O Ga O Ga Ga Ga Ga O O O O O O Ga", "tags": "101110010000011110111100011001100101111000100010100000101101001000011010121221211211122112111121122211222212222121212122112212211112111222211212111111111111111111111111111111", "positions_angstrom": [[7.122, 8.36, 11.696], [4.267, 9.809, 8.903], [3.592, 1.454, 11.548], [4.964, 2.014, 10.938], [7.405, 1.968, 11.604], [1.011, 0.326, 6.856], [6.202, 9.382, 6.983], [8.631, 1.365, 10.731], [4.406, 6.244, 7.325], [1.91, 1.123, 5.754], [3.037, 5.492, 7.715], [6.726, 3.792, 5.295], [10.164, 8.204, 6.743], [1.032, 6.296, 10.203], [9.922, 1.948, 11.509], [8.758, 7.827, 15.788], [0.261, 2.331, 13.886], [7.624, 4.59, 7.713], [2.095, 9.26, 10.428], [0.814, 8.137, 15.489], [6.501, 3.94, 10.066], [2.721, 1.22, 10.186], [8.337, 10.475, 7.973], [10.288, 6.881, 9.285], [7.386, 8.302, 9.022], [1.934, 3.979, 9.465], [8.609, 10.226, 10.62], [5.408, 3.419, 7.577], [9.9, 5.67, 8.279], [2.505, 9.387, 11.988], [9.924, 8.323, 14.647], [10.489, 1.35, 7.561], [3.357, 1.663, 6.281], [1.773, 4.939, 10.763], [8.288, 2.269, 6.642], [0.886, 4.112, 11.849], [3.163, 5.139, 11.604], [5.102, 6.618, 13.394], [8.119, 8.624, 10.469], [9.252, 4.658, 5.791], [2.946, 2.609, 7.562], [0.332, 9.541, 6.13], [9.672, 9.884, 14.426], [2.288, 4.052, 7.89], [7.985, 3.82, 6.323], [8.599, 2.178, 9.277], [9.053, 5.638, 13.826], [4.647, 9.438, 7.362], [2.776, 10.295, 9.402], [0.233, 6.815, 6.108], [1.908, 10.267, 8.08], [6.268, 4.406, 8.566], [8.918, 1.454, 7.88], [4.84, 5.424, 5.959], [6.18, 2.975, 11.315], [10.433, 8.205, 8.357], [3.757, 10.442, 12.168], [9.173, 4.292, 12.932], [7.622, 9.087, 7.637], [9.284, 7.469, 10.456], [4.16, 0.255, 6.509], [5.475, 5.844, 8.533], [10.323, 3.135, 12.552], [4.175, 7.852, 7.115], [10.364, 5.351, 6.746], [8.543, 8.26, 6.584], [1.026, 4.237, 6.889], [3.545, 7.111, 13.506], [3.07, 7.893, 12.223], [4.233, 2.712, 5.365], [5.737, 3.865, 12.583], [5.255, 3.833, 5.98], [10.268, 8.174, 17.867], [6.63, 0.748, 24.645], [5.216, 2.42, 20.193], [6.633, 4.247, 24.654], [1.378, 0.746, 24.645], [4.885, 0.504, 21.083], [2.674, 9.488, 24.276], [2.826, 5.673, 19.225], [4.152, 7.322, 18.467], [9.4, 2.495, 22.886], [3.492, 8.211, 14.748], [6.643, 4.316, 15.811], [8.708, 5.527, 17.806], [9.071, 7.747, 24.697], [6.678, 5.994, 22.693], [4.883, 4.244, 16.881], [5.304, 4.23, 21.027], [6.674, 9.497, 22.688], [1.513, 6.31, 20.607], [5.526, 5.678, 18.629], [5.407, 7.714, 21.002], [2.79, 8.161, 20.004], [6.679, 2.504, 22.691], [8.013, 4.71, 20.446], [9.541, 4.247, 19.344], [1.426, 5.992, 22.693], [2.676, 2.491, 24.279], [6.63, 7.749, 24.646], [6.458, 5.877, 20.461], [1.101, 5.75, 16.731], [7.926, 9.494, 24.271], [4.146, 9.49, 22.886], [0.012, 0.745, 23.171], [7.927, 2.493, 24.275], [8.571, 9.879, 20.024], [7.927, 5.994, 24.278], [2.675, 5.989, 24.28], [0.012, 7.744, 23.172], [3.82, 7.741, 24.703], [8.771, 1.072, 18.727], [3.824, 4.24, 24.705], [2.749, 8.18, 17.254], [5.261, 7.742, 23.175], [0.248, 7.862, 21.121], [4.149, 5.992, 22.892], [9.463, 8.088, 19.67], [1.378, 7.741, 24.648], [0.015, 4.245, 23.176], [5.347, 2.562, 18.122], [3.055, 10.159, 20.179], [9.071, 0.742, 24.696], [9.398, 9.496, 22.88], [10.468, 6.131, 19.39], [3.819, 0.736, 24.698], [1.429, 2.501, 22.692], [3.724, 5.879, 16.855], [0.535, 4.348, 21.055], [1.346, 0.508, 20.727], [6.535, 9.444, 20.477], [5.266, 4.244, 23.179], [4.43, 4.198, 14.761], [1.324, 2.474, 20.449], [3.274, 2.257, 20.002], [4.151, 2.494, 22.892], [1.425, 9.492, 22.689], [9.074, 4.243, 24.699], [5.26, 0.742, 23.173], [6.734, 1.016, 19.538], [1.151, 9.565, 17.131], [1.382, 4.244, 24.653], [9.732, 2.22, 20.052], [9.399, 5.994, 22.889], [10.29, 0.276, 17.858], [8.62, 2.929, 17.777], [2.339, 6.854, 15.844], [6.594, 7.768, 13.257], [5.021, 9.525, 19.009], [2.077, 4.614, 17.813], [6.021, 4.908, 14.051], [4.578, 0.396, 16.365], [9.936, 6.552, 16.895], [1.704, 0.469, 15.701], [7.4, 10.403, 17.239], [9.391, 5.164, 15.35], [0.959, 3.464, 18.654], [7.288, 8.835, 16.281], [1.313, 9.862, 12.923], [7.469, 6.094, 13.726], [2.564, 5.988, 14.128], [3.489, 4.111, 13.111], [2.55, 0.2, 18.255], [4.731, 9.144, 15.656], [8.291, 4.236, 16.551], [2.958, 1.358, 16.784], [5.752, 0.524, 17.879], [6.37, 9.027, 14.61], [7.567, 7.582, 19.841], [9.824, 7.073, 13.569], [3.022, 2.401, 12.719], [5.637, 8.092, 16.921], [3.075, 3.196, 16.913], [0.627, 0.563, 14.087]]}, "structure_after_r2SCAN": {"cell_angstrom": [10.5, 10.5, 30.0], "elements": "O O Si O O Si O Si Si O O O Si O O O O O O O O O O Si O O O O O Si Si O Si Si O O O O Si O O O O Si Si O Si Si Si O O Si Si O Si O O O Si O O O Si O Si O O Si O O O Si O O Hf O O O Hf O Hf O O O O O O Hf O O Hf O O O O O Hf O Hf O Hf O Hf O Hf Hf O Hf Hf Hf O Hf O O Hf O O Hf O Hf O Hf O O O O O O O O Hf Hf O Hf O O O O Hf O Hf O O O O O Ga Ga O Ga Ga O Ga O O O O Ga O O O Ga O Ga Ga Ga Ga O O O O O O Ga", "tags": "101110010000011110111100011001100101111000100010100000101101001000011010121221211211122112111121122211222212222121212122112212211112111222211212111111111111111111111111111111", "positions_angstrom": [[7.102, 8.265, 11.69], [4.267, 9.809, 8.903], [3.594, 1.35, 11.53], [4.945, 1.92, 10.876], [7.392, 1.917, 11.579], [1.011, 0.326, 6.856], [6.202, 9.382, 6.983], [8.611, 1.314, 10.704], [4.406, 6.244, 7.325], [1.91, 1.123, 5.754], [3.037, 5.492, 7.715], [6.726, 3.792, 5.295], [10.164, 8.204, 6.743], [1.003, 6.249, 10.227], [9.936, 1.82, 11.469], [8.701, 7.586, 15.723], [0.246, 2.155, 13.849], [7.624, 4.59, 7.713], [2.117, 9.152, 10.381], [0.75, 7.85, 15.427], [6.474, 3.905, 10.06], [2.665, 1.143, 10.21], [8.337, 10.475, 7.973], [10.288, 6.881, 9.285], [7.386, 8.302, 9.022], [1.922, 3.948, 9.456], [8.567, 10.178, 10.624], [5.408, 3.419, 7.577], [9.9, 5.67, 8.279], [2.534, 9.266, 11.939], [9.867, 8.09, 14.592], [10.489, 1.35, 7.561], [3.357, 1.663, 6.281], [1.748, 4.884, 10.762], [8.288, 2.269, 6.642], [0.891, 4.0, 11.847], [3.145, 5.058, 11.597], [5.046, 6.414, 13.358], [8.099, 8.583, 10.473], [9.252, 4.658, 5.791], [2.946, 2.609, 7.562], [0.332, 9.541, 6.13], [9.662, 9.657, 14.375], [2.288, 4.052, 7.89], [7.985, 3.82, 6.323], [8.599, 2.178, 9.277], [8.992, 5.434, 13.758], [4.647, 9.438, 7.362], [2.767, 10.244, 9.396], [0.233, 6.815, 6.108], [1.908, 10.267, 8.08], [6.268, 4.406, 8.566], [8.918, 1.454, 7.88], [4.84, 5.424, 5.959], [6.146, 2.893, 11.272], [10.433, 8.205, 8.357], [3.785, 10.323, 12.11], [9.142, 4.106, 12.858], [7.622, 9.087, 7.637], [9.278, 7.448, 10.451], [4.16, 0.255, 6.509], [5.475, 5.844, 8.533], [10.335, 2.988, 12.518], [4.175, 7.852, 7.115], [10.364, 5.351, 6.746], [8.543, 8.26, 6.584], [1.026, 4.237, 6.889], [3.484, 6.902, 13.431], [3.097, 7.774, 12.178], [4.233, 2.712, 5.365], [5.667, 3.732, 12.555], [5.255, 3.833, 5.98], [10.214, 7.839, 17.816], [6.473, 0.387, 24.587], [5.112, 2.075, 20.15], [6.476, 3.886, 24.597], [1.222, 0.385, 24.587], [4.79, 0.148, 21.038], [2.517, 9.127, 24.218], [2.711, 5.354, 19.175], [4.045, 7.018, 18.432], [9.243, 2.135, 22.828], [3.403, 7.947, 14.72], [6.594, 4.067, 15.771], [8.656, 5.206, 17.725], [8.914, 7.387, 24.639], [6.521, 5.633, 22.635], [4.826, 3.969, 16.836], [5.168, 3.886, 20.974], [6.518, 9.137, 22.63], [1.387, 5.978, 20.552], [5.424, 5.365, 18.578], [5.269, 7.361, 20.922], [2.656, 7.849, 19.956], [6.522, 2.143, 22.633], [7.881, 4.335, 20.352], [9.435, 3.913, 19.265], [1.27, 5.631, 22.635], [2.52, 2.131, 24.221], [6.474, 7.388, 24.588], [6.34, 5.52, 20.408], [1.039, 5.441, 16.651], [7.769, 9.133, 24.213], [3.99, 9.129, 22.828], [-0.144, 0.385, 23.113], [7.77, 2.133, 24.217], [8.448, 9.53, 19.945], [7.77, 5.634, 24.22], [2.518, 5.628, 24.222], [-0.145, 7.384, 23.114], [3.663, 7.381, 24.645], [8.666, 0.735, 18.652], [3.668, 3.879, 24.647], [2.658, 7.874, 17.218], [5.104, 7.381, 23.117], [0.097, 7.515, 21.065], [3.992, 5.631, 22.834], [9.351, 7.748, 19.593], [1.221, 7.38, 24.59], [-0.142, 3.884, 23.118], [5.276, 2.274, 18.093], [2.955, 9.843, 20.121], [8.914, 0.381, 24.638], [9.241, 9.135, 22.822], [10.363, 5.79, 19.337], [3.662, 0.376, 24.64], [1.272, 2.141, 22.634], [3.641, 5.591, 16.813], [0.406, 4.0, 20.996], [1.239, 0.164, 20.668], [6.425, 9.086, 20.427], [5.109, 3.883, 23.121], [4.369, 4.0, 14.749], [1.203, 2.132, 20.385], [3.172, 1.877, 19.959], [3.994, 2.133, 22.834], [1.268, 9.132, 22.631], [8.918, 3.882, 24.641], [5.104, 0.381, 23.115], [6.626, 0.677, 19.488], [1.076, 9.265, 17.056], [1.225, 3.884, 24.596], [9.634, 1.876, 19.981], [9.242, 5.634, 22.831], [10.18, -0.075, 17.804], [8.54, 2.596, 17.69], [2.287, 6.562, 15.79], [6.531, 7.551, 13.182], [4.914, 9.196, 18.958], [1.988, 4.299, 17.747], [5.964, 4.707, 14.046], [4.483, 0.099, 16.34], [9.879, 6.251, 16.812], [1.613, 0.216, 15.664], [7.306, 10.096, 17.183], [9.317, 4.932, 15.278], [0.873, 3.141, 18.592], [7.197, 8.528, 16.222], [1.342, 9.721, 12.879], [7.41, 5.893, 13.672], [2.506, 5.756, 14.04], [3.412, 3.991, 13.1], [2.449, -0.114, 18.199], [4.657, 8.862, 15.617], [8.253, 3.924, 16.463], [2.874, 1.071, 16.753], [5.659, 0.214, 17.834], [6.287, 8.769, 14.571], [7.472, 7.223, 19.844], [9.767, 6.861, 13.498], [3.016, 2.269, 12.711], [5.555, 7.781, 16.868], [3.018, 2.903, 16.873], [0.59, 0.372, 14.04]]}, "run_times": ["melt and quench of 2 cells with the learned potential PET-MAD, 64 runs (174 atoms): 2,351 to 6,699 s each on 4 vCPUs (AMD EPYC, Intel Xeon).", "r²SCAN relaxation, 128 runs (174 atoms): 99 to 1,350 s each on 16 vCPUs (AMD EPYC, Intel Xeon).", "HSE06 single point, 4 runs (174 atoms): 418 to 975 s each on 16 vCPUs (AMD EPYC, Intel Xeon)."]}